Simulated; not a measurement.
{"formula": "GeSiS3", "space_group": "P2_1/c", "property": "electric field gradients and quadrupole couplings", "method": {"name": "r²SCAN+rVV10", "program": "dft", "known_error": "In our tests on 74 crystals, 83 quadrupole couplings of various elements lay typically 10% from the measured ones, and within 25% four times in five, though small ones can be far off."}, "notes": ["The gradients are for atoms at rest. Vzz is the tensor's principal value of largest size. A coupling is the size of eQVzz/h, for the isotope's tabulated quadrupole moment Q (Stone, IAEA, INDC(NDS)-0833, 2021). A site's number counts its element's sites in the structure's order.", "The remaining notes are on the crystal's structure and ground state.", "The gap in r²SCAN+rVV10 is typically 20 to 30% too narrow, by our tests."], "caution": "Some of these results are doubtful; see the notes after them.", "values": {"sites": {"Ge": {"Vzz_1e21_V_per_m2": -10.0, "asymmetry": 0.69, "isotope": "73Ge", "quadrupole_coupling_size_MHz": 47.4, "highest_NQR_line_MHz": 7.6}, "Si": {"Vzz_1e21_V_per_m2": -1.2, "asymmetry": 0.53}, "S1": {"Vzz_1e21_V_per_m2": 9.78, "asymmetry": 0.94, "Vzz_axis": "at 19° to its shortest bond (to Si)", "isotope": "33S", "quadrupole_coupling_size_MHz": 16.4, "highest_NQR_line_MHz": 9.34}, "S2": {"Vzz_1e21_V_per_m2": 7.27, "asymmetry": 0.86, "Vzz_axis": "at 21° to its shortest bond (to Si)", "isotope": "33S", "quadrupole_coupling_size_MHz": 12.2, "highest_NQR_line_MHz": 6.82}, "S3": {"Vzz_1e21_V_per_m2": -13.4, "asymmetry": 0.62, "Vzz_axis": "at 90° to its shortest bond (to Si)", "isotope": "33S", "quadrupole_coupling_size_MHz": 22.4, "highest_NQR_line_MHz": 11.9}}}, "structure": {"cell": {"a": 7.05, "b": 10.49, "c": 6.562, "beta": 107.14}, "sites": [["Ge", "4e", 0.1245, 0.0429, 0.2774], ["Si", "4e", 0.3083, 0.7245, 0.4861], ["S", "4e", 0.0492, 0.664, 0.9], ["S", "4e", 0.2169, 0.5295, 0.4398], ["S", "4e", 0.5084, 0.7355, 0.8039]], "relaxed_in": "r²SCAN+rVV10", "starting_structure": "a calculated one from the Alexandria database"}, "ground_state": {"method": "r²SCAN+rVV10", "program": "dft", "energy_above_hull_meV_per_atom": 26, "magnetic_order": "none"}, "notes_on_the_results": {"notes": ["By Löwdin's projections, S1's p orbital along the axis of Vzz holds 1.31 electrons, and the two across it 1.63 each on average; S2's p orbital along the axis of Vzz holds 1.33 electrons, and the two across it 1.58 each on average; S3's p orbital along the axis of Vzz holds 1.78 electrons, and the two across it 1.39 each on average. These counts move charge from anions to cations, so they compare only between sites with like neighbours, and to about 0.03 electron. They can explain a change of tens of percent in a gradient, but no smaller one.", "Where the asymmetry is near 1, Vzz's sign and axis say little."]}, "run_times": {"this_property": ["r²SCAN+rVV10 single point with electric field gradients (20 atoms, 90 k-points): 12 s on 16 vCPUs (AMD EPYC).", "r²SCAN+rVV10 single point (20 atoms, 90 k-points): 15 s on 16 vCPUs (AMD EPYC).", "Together these used 7.2 vCPU-minutes."]}}